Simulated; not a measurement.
{"formula": "RbCuUS3", "space_group": "Cmcm", "property": "a calculation that gave no result", "of": {"calculation": "harmonic phonons", "settings": {"functional": "r2SCAN", "listed": true}}, "method": {"name": "harmonic phonons, for the crystal as relaxed in r²SCAN", "program": "dft"}, "notes": ["The remaining notes are on the crystal's structure and ground state.", "A partly filled 5f shell has several states in r²SCAN, and a calculation can end in one that is up to 0.1 eV per atom above the lowest, with another gap and another ranking of the magnetic orders.", "The ground state's moments on uranium are the spins alone, without the orbital moments that spin–orbit coupling brings. The real moments on uranium, and their order, may be quite different, or they may vanish.", "r²SCAN puts the filled 5f levels of uranium too high and the empty ones too low, so the real gap may be much wider than r²SCAN's.", "r²SCAN can choose the wrong magnetic order, or give one to a crystal that really has none."], "caution": "Some of these results are doubtful; see the notes after them.", "structure": {"cell": {"a": 4.037, "b": 14.5, "c": 10.36}, "sites": [["Rb", "4c", 0, 0.2581, 0.25], ["Cu", "4c", 0, 0.5347, 0.25], ["U", "4a", 0, 0, 0], ["S", "4c", 0, 0.944, 0.25], ["S", "8f", 0, 0.3821, 0.5617]], "relaxed_in": "r²SCAN", "starting_structure": "a measured one from the Crystallography Open Database"}, "ground_state": {"method": "r²SCAN", "program": "dft", "energy_above_hull_meV_per_atom": 0, "magnetic_order": "ferromagnetic", "kind_of_order_is_decided_in_this_method": false}, "notes_on_the_results": {"notes": ["The spectrum isn't settled, since in the runs for the forces the crystal didn't keep the energy or the gap with which it relaxed.", "The remaining notes are on the crystal's structure and ground state.", "The magnetic order is undecided, since the lowest states are too close to rank with confidence.", "The magnetic order is in doubt, since the runs that ranked the orders may have filled the orbitals differently."]}, "run_times": {"this_calculation": ["r²SCAN single point (12 atoms, 192 k-points, spin-polarised): 2.0 min on 16 vCPUs (AMD EPYC)."]}}